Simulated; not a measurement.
{"formula": "CdIn4P4Se", "space_group": "R3m", "property": "point defect", "of": {"defect": "N on Se's site"}, "method": {"name": "HSE06 supercell at one k-point, with the atoms held where r²SCAN+rVV10 left them after a search in PBEsol, and corrected for its size", "program": "VASP 6.6.1, with our DFT code for the band gap and the permittivities, and pydefect 0.10.1 for the correction"}, "notes": ["Charges from +1 to −1 were calculated, in a supercell of 70 atoms whose images lie 11.1 Å apart. There, at one mean-value k-point, away from Γ, VASP relaxed ten defect structures with PBEsol, and then, with r²SCAN+rVV10, the best at each charge that the defect held. A relaxation stops, often at its first step in the second functional, once it is predicted to gain under 4 meV more in the first or 8 meV in the second, and that gain is counted. One that runs out of steps may have up to 50 meV left. The size correction (after Kumagai and Oba) uses a static permittivity of 12.1 to 12.2 by axis.", "Only the nearest neighbours are listed, so longer bonds may be left out.", "A shallow level's depth isn't the hybrid's own, since the model takes its mass and permittivity from the study in r²SCAN."], "caution": "Some of these results are doubtful; see the notes after them.", "values": {"host_band_gap_eV": 1.25, "stable_charges": [0, -1], "transition_levels": [{"charges": "0/-1", "above_valence_band_eV": 0.06, "below_conduction_band_eV": 1.19, "kind": "shallow acceptor"}]}, "structure": {"cell": {"a": 4.178, "c": 51.618}, "sites": [["Cd", "3a", 0, 0, 0], ["In", "3a", 0, 0, 0.1957], ["In", "3a", 0, 0, 0.3977], ["In", "3a", 0, 0, 0.5945], ["In", "3a", 0, 0, 0.7967], ["P", "3a", 0, 0, 0.0484], ["P", "3a", 0, 0, 0.2455], ["P", "3a", 0, 0, 0.4475], ["P", "3a", 0, 0, 0.8464], ["Se", "3a", 0, 0, 0.645]], "relaxed_in": "r²SCAN+rVV10", "starting_structure": "a calculated one, made by putting other elements into a structure from the Materials Project or the Crystallography Open Database and relaxing it with the learned potential PET-OMat"}, "ground_state": {"method": "r²SCAN+rVV10", "program": "our DFT code", "energy_above_hull_meV_per_atom": 11, "magnetic_order": "none"}, "notes_on_the_results": {"notes": ["VASP then ran HSE06 on two of the defect's structures and on the perfect cell, with the atoms held. Those are the states that were stable in r²SCAN or might become so, and the hybrid hasn't tested any other charge. The valence-band top is the perfect cell's highest level, moved by r²SCAN's step from its k-point to the true top, and the gap of 1.2 eV is HSE06's by our DFT code.", "As the Fermi level rises through the gap, the defect's charge goes from 0 to −1. (0/−1) is shallow: no deeper state of its hole was found, and a hydrogen-like model with a calculated band mass of 0.61 free-electron masses binds it by roughly 0.056 eV. No positive state was found to be stable in the gap.", "Counting from the valence-band top, the study from r²SCAN+rVV10's energies, in the same gap, has (0/−1) shallow, about 0.056 eV from the valence-band top by a hydrogen-like model.", "At a charge of −1, it has 1 In at 2.13 Å and 3 Cd at 2.21 Å, where Se had 1 In at 2.61 Å and 3 Cd at 2.66 Å.", "In HSE06 some of the charge is in a band at a charge of 0, so that state is left out.", "These further numbers aren't settled. A state at a charge of 0 isn't counted, since some of the charge is in a band. If it is counted, then by HSE06's own states, at 0 and −1, (0/−1) lies 0.07 eV above the valence-band top. The energy of so spread a hole depends on the cell. At its one k-point, the perfect crystal's highest filled level lies 0.15 eV below the valence-band top, and the hole gains up to 0.07 eV by exchange with itself.", "The remaining notes are on the crystal's structure and ground state.", "At its size, the gap in r²SCAN+rVV10 is typically 20 to 40% too narrow, by our tests, and can be under half the real one."], "on_the_method": {"known_error": "Only two deep acceptors' levels were checked, which were 0.06 and 0.13 eV deeper than measured."}}, "run_times": {"this_property": ["Our DFT code, r²SCAN single point, 2 runs (10 atoms): 10 s (49 k-points) and 15 s (196 k-points) on 4 vCPUs.", "Our DFT code, r²SCAN single point with band energies, 2 runs (10 atoms, 121 k-points): 14 s (bands at 3 k-points) and 24 s (bands at 72 k-points) on 4 vCPUs (AMD EPYC).", "Our DFT code, HSE06 single point with band energies (10 atoms, 100 k-points, bands at 1 k-point): 2.1 min on 16 vCPUs (AMD EPYC).", "Our DFT code, r²SCAN single point with band energies (10 atoms, 100 k-points, bands at 4 k-points): 13 s on 4 vCPUs (AMD EPYC).", "Our DFT code, r²SCAN DFPT Γ-point phonons, permittivity and Born charges with their ground state (10 atoms, 121 k-points, 484-point k-mesh for the density and further k-points of its own for the field's response): 2.1 min on 16 vCPUs (AMD EPYC).", "pydefect, finite-size charge corrections, 10 runs: 3 to 4 s each on 4 vCPUs (AMD EPYC), summing to 31 s.", "Its runs, timed or not, include those on the perfect crystal, and the semilocal search for the defect's structures."]}}